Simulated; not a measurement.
{"material": "Zr₂Co on 3C-SiC(001)", "family": "contacts to silicon carbide", "design": {"semiconductor": "3C-SiC", "face": "(001)", "contact": "Zr2Co"}, "name": "Zr₂Co on 3C-SiC(001)", "semiconductor": "3C-SiC", "semiconductor_face": "(001)", "contact": "Zr2Co", "contact_structure": "relaxed from COD 1524514", "contact_space_group": "I4/mcm", "spin": "collinear, started from parallel moments", "terminating_element": null, "segregated_element": null, "method": "Periodic cells of alternating semiconductor and contact, each with two interfaces and its own orientation of the contact, which takes the strain. The learned potential PET-MAD chose each cell's endings and arrangement. Our DFT code then relaxed all but the semiconductor's middle in r²SCAN (PAW, 480 eV). A barrier joins r²SCAN's Fermi level to the bulk's HSE06 band edges through the electrostatic potential in that middle, with spin–orbit coupling in the valence edge. It and the interface energy are means of the cell's two interfaces. The interface energy is against the bulk semiconductor and the strained contact, whose strain energy is r²SCAN's, at the chemical potentials given, which are in the middle of any range that is left free, and against the pure element for any added atoms. What any stress in that crystal adds to their difference is taken out. The comparison with measurements doesn't test that strain energy. The interface energy with no reservoir has each cell at the potentials that favour it least, of those that the two crystals allow. A relaxation has settled once its forces are under 0.12 eV/Å and the next step promises under 0.03 eV, or once they are under 0.35 eV/Å and two steps have gained under 0.03 eV.", "check_against_measurements": {"summary": "This method failed its comparison with measurements on such contacts. Against 8 published barriers of cleanly laid or reacted contacts on bare 6H-SiC, it was 0.39 eV off (root mean square), and 0.18 eV too high on average. Seven more, on oxygen-covered 3C-SiC, were 0.71 eV too low. Over all 15, the difference between two contacts was 0.51 eV off, which is worse than the 0.41 eV of predicting none, and had the right sign in only 12 of 23 pairs that differ by 0.2 eV or more. Most compounds, and interface energies, are unchecked. The calculated gaps are 0.11 to 0.14 eV under the measured ones in Hara's thesis (Kyoto University). So these values are this method's, and aren't known to be a real contact's.", "properties": {}}, "notes": ["with one cell, the barrier is that of the arrangement found, and another search could give a different one", "every interface is clean and at 0 K; the search lets the outer 3 to 4 Å of each crystal mix, which for a reactive metal can take up most or all of the contact, as that may be only 11 Å thick", "the search is short and can miss the lowest arrangement, and the barriers have no image lowering or band bending", "the k-mesh is shifted to leave out the zone's centre, so states at a band's very edge aren't sampled; a negative barrier means that the Fermi level lies in the band, and its size is rough", "VASP supplied the band edges' small steps from the k-mesh to the true extrema, and the spin–orbit shift"], "electron_barrier_eV": 0.47, "hole_barrier_eV": 1.76, "hse06_band_gap_eV": 2.22, "interface_energy_J_per_m2": 1.06, "interface_energy_with_no_reservoir_J_per_m2": 1.27, "values_are": "means over the cells", "cells_without_a_result": 1, "barrier_standard_error_eV": 0.27, "barrier_standard_error_is": "from the 0.27 eV by which such a contact's cells usually scatter", "chemical_potentials_against_the_elements_eV": {"Si": -0.36, "C": -0.36, "Zr": -0.13, "Co": -0.27}, "cells": [{"contact_face": "(001)", "contact_strains_percent": [-2.4, -2.4], "area_angstrom2": 37.9, "formula": "C42Co9Si40Zr20", "electron_barrier_eV": 0.47, "hole_barrier_eV": 1.76, "interface_energy_J_per_m2": 1.06, "rough_electron_barriers_at_the_semiconductors_upper_and_lower_faces_from_the_field_in_its_middle_eV": [0.53, 0.4], "k_mesh": [4, 4, 1], "largest_force_eV_per_angstrom": 0.183, "relaxation_settled": true, "thickest_mixed_layer_angstrom": 0.4, "contact_atoms": 29, "contact_atoms_over_3.6_angstrom_from_the_semiconductors": 17, "structure_from_the_learned_potential": {"lattice_angstrom": [[6.157, 0.0, 0.0], [0.0, 6.157, 0.0], [0.661, 1.149, 36.386]], "species": ["Zr", "Zr", "Zr", "Zr", "Co", "Co", "Zr", "Zr", "Zr", "Zr", "C", "C", "Co", "Si", "Si", "Si", "Si", "C", "C", "C", "C", "Si", "Si", "Si", "Si", "C", "C", "C", "C", "Si", "Si", "Si", "Si", "C", "C", "C", "C", "Si", "Si", "Si", "Si", "C", "C", "C", "C", "Si", "Si", "Si", "Si", "C", "C", "C", "C", "Si", "Si", "Si", "Si", "C", "C", "C", "C", "Si", "Si", "Si", "Si", "C", "C", "C", "C", "Si", "Si", "Si", "Si", "C", "C", "C", "C", "Si", "Si", "Si", "Si", "C", "C", "C", "C", "Si", "Si", "Si", "Si", "C", "C", "C", "C", "Zr", "Zr", "Zr", "Zr", "Co", "Co", "Zr", "Zr", "Zr", "Zr", "Co", "Co", "Zr", "Zr", "Zr", "Zr", "Co", "Co"], "cartesian_positions_angstrom": [[1.931, 1.796, -13.726], [4.981, 2.748, -13.693], [5.893, 5.823, -13.565], [2.782, 4.865, -13.506], [0.759, 3.755, -12.408], [3.991, 0.735, -12.38], [3.015, 2.341, -10.802], [6.106, 2.05, -10.757], [4.659, 5.15, -10.637], [1.555, 5.204, -10.408], [4.613, 3.093, -9.324], [1.526, 3.171, -9.238], [1.551, 1.255, -8.625], [3.313, 6.103, -8.208], [5.934, 6.115, -8.209], [6.105, 3.164, -8.185], [3.124, 3.154, -8.175], [0.007, 1.572, -7.112], [3.078, 1.562, -7.107], [6.131, 4.631, -7.048], [3.097, 4.626, -7.045], [4.621, 1.534, -6.012], [1.537, 4.636, -5.999], [1.541, 1.538, -5.979], [4.616, 4.613, -5.952], [1.538, 0.004, -4.905], [1.539, 3.088, -4.91], [4.618, 0.01, -4.904], [4.618, 3.062, -4.901], [3.079, 3.079, -3.81], [3.079, 0.0, -3.81], [6.157, 3.079, -3.81], [6.157, 0.0, -3.81], [3.079, 4.618, -2.721], [3.079, 1.539, -2.721], [6.157, 4.618, -2.721], [6.157, 1.539, -2.721], [4.618, 1.539, -1.633], [4.618, 4.618, -1.633], [1.539, 1.539, -1.633], [1.539, 4.618, -1.633], [4.618, 3.079, -0.544], [4.618, 0.0, -0.544], [1.539, 3.079, -0.544], [1.539, 0.0, -0.544], [0.0, 0.0, 0.544], [0.0, 3.079, 0.544], [3.079, 0.0, 0.544], [3.079, 3.079, 0.544], [0.0, 1.539, 1.633], [0.0, 4.618, 1.633], [3.079, 1.539, 1.633], [3.079, 4.618, 1.633], [1.539, 4.618, 2.721], [1.539, 1.539, 2.721], [4.618, 4.618, 2.721], [4.618, 1.539, 2.721], [1.539, 0.0, 3.81], [1.539, 3.079, 3.81], [4.618, 0.0, 3.81], [4.618, 3.079, 3.81], [3.079, 3.077, 4.902], [3.079, -0.002, 4.902], [6.157, 3.077, 4.899], [6.157, -0.002, 4.899], [0.0, 1.538, 5.986], [0.0, 4.616, 5.987], [3.079, 4.616, 5.993], [3.078, 1.537, 5.993], [4.622, 4.614, 7.081], [4.622, 1.536, 7.081], [1.536, 1.536, 7.082], [1.536, 4.615, 7.082], [4.624, 6.154, 8.169], [1.534, -0.004, 8.17], [4.625, 3.074, 8.17], [1.533, 3.075, 8.169], [3.08, 6.152, 9.255], [3.079, 3.074, 9.254], [6.158, 3.073, 9.268], [6.158, 6.151, 9.267], [3.079, 4.612, 10.323], [3.078, 1.534, 10.323], [0.006, 1.534, 10.367], [6.151, 4.612, 10.367], [4.619, 1.537, 11.444], [1.541, 4.616, 11.444], [1.546, 1.529, 11.466], [4.614, 4.607, 11.467], [1.63, 3.071, 12.573], [4.527, 6.148, 12.575], [1.612, 6.152, 12.578], [4.544, 3.072, 12.579], [3.15, 1.516, 13.717], [3.01, 4.595, 13.718], [6.132, 6.141, 14.085], [0.029, 3.06, 14.084], [1.425, 4.897, 15.791], [4.718, 1.813, 15.794], [3.505, 6.122, 16.909], [2.629, 3.043, 16.893], [5.66, 3.911, 17.131], [0.476, 0.83, 17.14], [1.538, 4.964, 18.49], [4.593, 1.865, 18.491], [2.629, 0.752, 19.893], [5.688, 5.999, 19.931], [0.467, 2.91, 19.9], [3.529, 3.842, 19.833], [4.578, 1.842, 21.287], [1.53, 4.95, 21.279]]}, "structure_relaxed_in_r2scan": {"lattice_angstrom": [[6.157, 0.0, 0.0], [0.0, 6.157, 0.0], [0.622, 1.167, 36.562]], "species": ["Zr", "Zr", "Zr", "Zr", "Co", "Co", "Zr", "Zr", "Zr", "Zr", "C", "C", "Co", "Si", "Si", "Si", "Si", "C", "C", "C", "C", "Si", "Si", "Si", "Si", "C", "C", "C", "C", "Si", "Si", "Si", "Si", "C", "C", "C", "C", "Si", "Si", "Si", "Si", "C", "C", "C", "C", "Si", "Si", "Si", "Si", "C", "C", "C", "C", "Si", "Si", "Si", "Si", "C", "C", "C", "C", "Si", "Si", "Si", "Si", "C", "C", "C", "C", "Si", "Si", "Si", "Si", "C", "C", "C", "C", "Si", "Si", "Si", "Si", "C", "C", "C", "C", "Si", "Si", "Si", "Si", "C", "C", "C", "C", "Zr", "Zr", "Zr", "Zr", "Co", "Co", "Zr", "Zr", "Zr", "Zr", "Co", "Co", "Zr", "Zr", "Zr", "Zr", "Co", "Co"], "cartesian_positions_angstrom": [[1.986, 1.852, -13.821], [5.041, 2.741, -13.81], [5.928, 5.823, -13.699], [2.852, 4.922, -13.638], [0.808, 3.778, -12.533], [4.064, 0.818, -12.407], [3.03, 2.468, -10.879], [6.079, 2.153, -10.835], [4.659, 5.23, -10.671], [1.558, 5.233, -10.58], [4.614, 3.134, -9.352], [1.524, 3.161, -9.268], [1.538, 1.142, -8.991], [3.299, 6.097, -8.205], [5.937, 6.106, -8.19], [6.119, 3.157, -8.195], [3.106, 3.145, -8.19], [-0.003, 1.572, -7.119], [3.08, 1.564, -7.115], [6.132, 4.618, -7.037], [3.099, 4.613, -7.044], [4.619, 1.548, -6.014], [1.539, 4.63, -5.997], [1.536, 1.539, -6.003], [4.614, 4.611, -5.948], [1.54, 0.01, -4.907], [1.541, 3.08, -4.907], [4.617, 0.019, -4.902], [4.617, 3.062, -4.889], [3.079, 3.079, -3.81], [3.079, 0.0, -3.81], [6.157, 3.079, -3.81], [6.157, 0.0, -3.81], [3.079, 4.618, -2.721], [3.079, 1.539, -2.721], [6.157, 4.618, -2.721], [6.157, 1.539, -2.721], [4.618, 1.539, -1.633], [4.618, 4.618, -1.633], [1.539, 1.539, -1.633], [1.539, 4.618, -1.633], [4.618, 3.079, -0.544], [4.618, 0.0, -0.544], [1.539, 3.079, -0.544], [1.539, 0.0, -0.544], [0.0, 0.0, 0.544], [0.0, 3.079, 0.544], [3.079, 0.0, 0.544], [3.079, 3.079, 0.544], [0.0, 1.539, 1.633], [0.0, 4.618, 1.633], [3.079, 1.539, 1.633], [3.079, 4.618, 1.633], [1.539, 4.618, 2.721], [1.539, 1.539, 2.721], [4.618, 4.618, 2.721], [4.618, 1.539, 2.721], [1.539, 0.0, 3.81], [1.539, 3.079, 3.81], [4.618, 0.0, 3.81], [4.618, 3.079, 3.81], [3.079, 3.076, 4.904], [3.079, 0.001, 4.907], [6.157, 3.077, 4.9], [6.157, 0.002, 4.903], [0.001, 1.541, 5.992], [0.002, 4.616, 5.986], [3.076, 4.615, 5.997], [3.077, 1.541, 6.002], [4.623, 4.621, 7.082], [4.622, 1.534, 7.088], [1.534, 1.534, 7.092], [1.534, 4.621, 7.088], [4.624, 6.154, 8.181], [1.533, -0.002, 8.187], [4.623, 3.08, 8.168], [1.534, 3.079, 8.174], [3.081, 6.157, 9.267], [3.08, 3.076, 9.259], [6.155, 3.076, 9.271], [6.155, 6.156, 9.282], [3.076, 4.614, 10.334], [3.08, 1.542, 10.337], [0.005, 1.54, 10.382], [6.153, 4.61, 10.38], [4.62, 1.54, 11.461], [1.537, 4.619, 11.459], [1.547, 1.531, 11.469], [4.61, 4.611, 11.468], [1.634, 3.072, 12.598], [4.524, 6.151, 12.601], [1.623, 6.152, 12.603], [4.534, 3.074, 12.602], [3.101, 1.505, 13.733], [3.055, 4.585, 13.73], [6.135, 6.19, 14.141], [0.022, 3.11, 14.137], [1.468, 4.926, 15.792], [4.684, 1.845, 15.799], [3.484, 6.176, 16.974], [2.648, 3.095, 16.948], [5.694, 3.949, 17.125], [0.448, 0.871, 17.136], [1.527, 5.012, 18.537], [4.61, 1.93, 18.545], [2.639, 0.815, 19.949], [5.702, 6.072, 19.97], [0.458, 2.988, 19.935], [3.521, 3.906, 19.881], [4.597, 1.897, 21.357], [1.527, 5.01, 21.322]]}}], "notes_on_the_results": {"notes": ["the search could add or remove atoms at the chemical potentials given, as if from a reservoir, and the interface energy includes what that gained; had the two crystals been their only source, with pure elements left over, the same cells would give 1.27 J/m², or less if those elements reacted in turn", "the learned potential has no spin; in r²SCAN the moments were started parallel, and some may have turned over; no other start was tried, though another order may lie lower, and the real crystal may be antiferromagnetic or nonmagnetic"]}, "run_times": ["structure search with the learned potential PET-MAD, 2 runs (111 to 153 atoms): 493 to 811 s each on 16 vCPUs (AMD EPYC).", "r²SCAN relaxation in our DFT code (111 atoms): 1,279 s on 16 vCPUs (Intel Xeon).", "r²SCAN single point in our DFT code (111 atoms): 1,183 s on 16 vCPUs (Intel Xeon).", "r²SCAN single point in our DFT code, with no result: 22,238 s on 16 vCPUs (Intel Xeon).", "r²SCAN relaxation of the bulk contact, strained and unstrained, in our DFT code (6 atoms): 140 s on 4 vCPUs (AMD EPYC)."]}